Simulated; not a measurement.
{"formula": "CuSeF", "space_group": "P2/m", "property": "electric field gradients and quadrupole couplings", "method": {"name": "r²SCAN", "program": "dft", "known_error": "In our tests on 74 crystals, none a known magnet or with a U, 83 quadrupole couplings lay typically 10% from the measured ones, but small ones can be far off, and in four salts with nearly degenerate d orbitals Fe's Mössbauer splittings were mostly 1.6 to 3 times too large."}, "notes": ["The gradients are for atoms at rest. Vzz is the tensor's principal value of largest size. A coupling is the size of eQVzz/h, for the isotope's tabulated quadrupole moment Q (Stone, IAEA, INDC(NDS)-0833, 2021). A site's number counts its element's sites in the structure's order.", "The gradients are those of the magnetic state, whose order, uneven filling of the orbitals or slight distortion can give a site a gradient or an asymmetry that the structure's symmetry forbids. Where it makes a site's atoms differ, the largest is given. An NQR line leaves out the hyperfine field of that order, which would split it.", "The remaining notes are on the crystal's structure and ground state.", "Without a U, r²SCAN can turn an insulating oxide or halide with moments into a metal."], "caution": "Some of these results are doubtful; see the notes after them.", "values": {"sites": {"Cu1": {"Vzz_1e21_V_per_m2": 10.9, "asymmetry": 0.26, "Vzz_axis": "at 89° to its shortest bond (to F)", "isotope": "63Cu", "quadrupole_coupling_size_MHz": 58.2, "highest_NQR_line_MHz": 29.4}, "Cu2": {"Vzz_1e21_V_per_m2": -4.41, "asymmetry": 0.82, "Vzz_axis": "towards a neighbouring F", "isotope": "63Cu", "quadrupole_coupling_size_MHz": 23.5, "highest_NQR_line_MHz": 13.0}, "Se": {"Vzz_1e21_V_per_m2": 36.5, "asymmetry": 0.02}, "F": {"Vzz_1e21_V_per_m2": -8.67, "asymmetry": 0.64}}}, "structure": {"cell": {"a": 4.981, "b": 3.397, "c": 5.677, "beta": 104.9}, "sites": [["Cu", "1a", 0, 0, 0], ["Cu", "1h", 0.5, 0.5, 0.5], ["Se", "2m", 0.2024, 0, 0.6503], ["F", "2n", 0.2501, 0.5, 0.1606]], "relaxed_in": "r²SCAN", "starting_structure": "a calculated one from the Open Quantum Materials Database"}, "ground_state": {"method": "r²SCAN", "program": "dft", "energy_above_hull_meV_per_atom": 91, "magnetic_order": "antiferromagnetic", "kind_of_order_is_decided_in_this_method": false}, "notes_on_the_results": {"notes": ["By Löwdin's projections, Cu1's d orbitals hold 9.59 electrons, and dxy + dx²−y² − (dxz + dyz)/2 − dz² is +0.27, with z along the axis of Vzz; Cu2's d orbitals hold 9.57 electrons, and dxy + dx²−y² − (dxz + dyz)/2 − dz² is +0.03, with z along the axis of Vzz. These counts move charge from anions to cations, so they compare only between sites with like neighbours, and to about 0.03 electron. A positive imbalance makes Vzz more positive, but uneven p orbitals, which aren't counted, often outweigh it.", "At Se and F, a coarser mesh of k-points may change the gradient by up to a quarter, or by 0.04 × 10²¹ V/m² where it is small.", "Where the asymmetry is near 1, Vzz's sign and axis say little.", "The remaining notes are on the crystal's structure and ground state.", "Another structure of this formula, one from Alexandria in space group C2/m, lies 13 meV per atom below the crystal.", "The magnetic order is undecided, since the lowest states are too close to rank with confidence. DFT often gives a metal weak moments that the real one lacks, so this one's may not be real."]}, "run_times": {"this_property": ["r²SCAN single point with electric field gradients, 2 runs (12 atoms, spin-polarised): 89 s (480 k-points) and 2.8 min (1,100 k-points) on 16 vCPUs (AMD EPYC).", "r²SCAN single point (12 atoms, 480 k-points, spin-polarised): 1.7 min on 16 vCPUs (AMD EPYC).", "Together these used 96 vCPU-minutes."]}}